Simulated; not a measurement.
{"fragment": "SiClCH3", "formula": "SiCH3Cl", "face": "Ir(111)", "about": "Part of a network of reactions for the thermal atomic layer deposition of Ir on itself. The slab was cut from the crystal at rev-vdW-DF2's lattice (a = 3.859 Å), and is 11.1 Å thick, with its lowest 67% of atoms held. In rev-vdW-DF2's tests of this slab with Cl, CO and an adatom, a finer k-mesh than the energies' moved an energy of adsorption by up to 0.02 eV (1.0%), a wider cell (where the site was the same) by 0.05 eV (2.3%), and more held layers by 0.06 eV (2.9%), where the percentages are of those energies' mean size.", "method": "Plane-wave PAW DFT. rev-vdW-DF2 made the structures and vibrations, from starts that learned potentials proposed, and r²SCAN+rVV10, optB88-vdW and RPBE are single points on those structures. optB88-vdW is close kin to rev-vdW-DF2, so their agreement shows little, and RPBE has no dispersion, so it binds large fragments too weakly. A star marks what is adsorbed. Each fragment is alone in its cell on a clean face, where a film that grows is crowded and rough. Energies are electronic, with no zero-point energy unless they say so. The slab is Ir96, with its lowest 64 atoms held, in a cell of 1.03 nm² by 27.5 Å, with a dipole correction. Its k-mesh is 2×2 shifted for structures and 3×3 shifted for energies, which are extrapolated from a Gaussian smearing of 0.2 eV. Each energy had a search for lower electronic states. rev-vdW-DF2's also tested for a magnet, and the other methods have spin only where it found one. Free molecules and solids were relaxed in rev-vdW-DF2 too, in cells and meshes of their own, and each method has one cutoff for them and the slab. Atoms count as bonded within 1.22 times the sum of their covalent radii plus 0.1 Å, and hollows of different stacking aren't told apart. Wavenumbers are with the slab held still, so by the reduced mass the stretch of a bond to one of its atoms is too low, by up to about half where that atom is much the lighter.", "search": "The learned potential PET-MAD relaxed 112 starts, which were made by docking it at random sites. It then tried 64 changes to the lowest. Another learned potential relaxed 144 more starts. DFT relaxed 2 of the proposed structures.", "known_errors": ["Against 9 binding energies of H, O and small molecules on Ru, Rh and Ir, derived from measurements, the mean absolute error was 0.33 eV (29% of the mean size) in rev-vdW-DF2, 0.49 (43%) in r²SCAN+rVV10, 0.33 (29%) in optB88-vdW and 0.29 (25%) in RPBE. In rev-vdW-DF2, all of them were too strong. RPBE's error is mostly that of NH₃ and two alkanes, which it binds too weakly or not at all. In rev-vdW-DF2, 7 differences between them of over 0.2 eV (0.61 on average) were 25% off, and 100% had the right sign. So rev-vdW-DF2 missed our pass mark (0.2 eV and 25%, with differences under 50% off and 85% right in sign). Trends between faces are barely tested. No measured case had a halogen, a precursor or a large ligand, or was on Mo or a compound.", "A random 75 early fragments were searched again, about three times as hard and from another seed. In rev-vdW-DF2 that found a state over 0.1 eV lower (3% of a mean formation energy) in 6 of them, by at most 0.8 eV. The larger ones among them had had about 50 to 65 starts on PET-MAD, where later ones have 112."], "first_starts_that_became_something_else_on_PET-MAD": {"SiCH3* + Cl*": 13}, "formation_energy_eV": {"reaction": "CH4(g) + SiH4(g) + HCl(g) → SiClCH3* + 3 H2(g)", "rev-vdW-DF2": -2.82, "r²SCAN+rVV10": -3.13, "optB88-vdW": -2.76, "RPBE": -1.77, "range": "1.36 eV, 52% of their mean size (0.37 eV without RPBE)", "signs": "agree"}, "in_rev-vdW-DF2": {"bonded": "Si to 3 Ir; Cl to 1 Ir", "bonds_to_the_slab_Å": {"Si5–Ir(s)": [2.33, 2.33, 2.98], "Cl6–Ir(s)": [2.53]}, "own_bonds_Å": {"C1–H2": 1.1, "C1–H3": 1.1, "C1–H4": 1.1, "C1–Si5": 1.87, "Si5–Cl6": 2.22}, "bader_charge_e": 0.86, "bader_charges_e": {"C1": -0.73, "H2": 0.04, "H3": 0.04, "H4": 0.04, "Si5": 2.06, "Cl6": -0.6}, "work_function_eV": {"clean": 5.75, "with_it": 5.09}, "d_band_centre_of_the_bonded_atoms_when_clean_eV": -2.13, "largest_move_of_a_slab_atom_Å": 0.1, "wavenumbers_cm-1": "76 90 102 136 138 184 253 295 361 710 738 768 1217 1388 1390 2943 3029 3033", "poses_and_their_eV_above_it_on_the_structures_mesh": [["Si to 3 Ir; Cl to 1 Ir", 0.0], ["Cl to 1 Ir", 3.57]], "structure_Å": "C1 0.00 0.00 3.55; H2 -0.22 -0.91 4.13; H3 0.67 0.65 4.13; H4 -0.94 0.53 3.34; Si5 0.80 -0.46 1.93; Cl6 2.64 -1.52 2.59; Ir(s) -0.01 -1.63 0.08; Ir(s) 2.81 -1.62 0.07; Ir(s) 1.41 0.82 0.08"}, "run_times": ["a search for a fragment's poses with the learned potential PET-MAD (102 atoms): 829 s on 16 vCPUs (Intel Xeon).", "relaxations with a learned potential, and not DFT (102 atoms): 17 s on one shared H100.", "rev-vdW-DF2 relaxation of a slab, 3 runs (96 to 102 atoms): 58 to 203 s each on 16 vCPUs (AMD EPYC).", "rev-vdW-DF2 single point on a slab, with a search for lower electronic states, 3 runs (96 to 102 atoms): 30 to 485 s each on 16 vCPUs (AMD EPYC).", "r²SCAN+rVV10 single point on a slab, with a search for lower electronic states, 2 runs (96 to 102 atoms): 206 to 520 s each on 16 vCPUs (AMD EPYC, Intel Xeon).", "optB88-vdW single point on a slab, with a search for lower electronic states, 2 runs (96 to 102 atoms): 52 to 278 s each on 16 vCPUs (AMD EPYC, Intel Xeon).", "RPBE single point on a slab, with a search for lower electronic states, 2 runs (96 to 102 atoms): 39 to 175 s each on 16 vCPUs (AMD EPYC, Intel Xeon).", "rev-vdW-DF2 force constants of an adsorbate by finite differences in the DFT code (102 atoms): 825 s on 16 vCPUs (AMD EPYC)."]}